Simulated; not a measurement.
{"formula": "Ag2CdSiTe3S", "space_group": "Cm", "property": "surface energy and band edges", "of": {"face": "(1 1 -1)", "terminations": ["half a plane of Cd, with S at 0.93 Å beneath it as cut", "half a plane of Cd, with Te at 0.74 Å beneath it as cut"]}, "method": {"name": "r²SCAN+rVV10 on a slab", "program": "dft"}, "notes": ["The cut leaves half of one plane on each side, and a face that ends in a whole plane can have very different values.", "The cut breaks 3.6 Cd–Te (2.83 to 2.86 Å), 2.4 Ag–S (2.51 Å), 2.4 Ag–Te (2.79 Å) and 1.2 Cd–S (2.66 Å) bonds per nm², for the two new faces together.", "The slab's two sides differ, so its energy and stress are their means, and any pair of numbers is in the order of the terminations.", "The slab is bare and stoichiometric. A learned potential (PET-OMat) chose its cut and starting positions, from which r²SCAN+rVV10 relaxed it, with its middle held.", "The values leave out spin–orbit coupling.", "The remaining notes are on the crystal's structure and ground state.", "r²SCAN+rVV10 puts Cu's and Ag's filled d levels too high, so such a compound's gap is typically 0.6 to 1.1 eV too narrow, and can close."], "caution": "Some of these results are doubtful; see the notes after them.", "values": {"mean_surface_energy_J_per_m2": null, "ionisation_energy_eV": null, "electron_affinity_eV": null}, "structure": {"cell": {"a": 8.512, "b": 8.705, "c": 7.389, "beta": 124}, "sites": [["Ag", "4b", 0, 0.221, 0], ["Cd", "2a", 0.5042, 0, 0.465], ["Si", "2a", 0.0198, 0, 0.4628], ["Te", "2a", 0.6597, 0, 0.2077], ["Te", "4b", 0.1175, 0.2275, 0.7153], ["S", "2a", 0.1288, 0, 0.2621]], "relaxed_in": "r²SCAN+rVV10", "starting_structure": "a calculated one from the Open Quantum Materials Database", "slab": {"atoms": 64, "thickness_A": 21.7, "surface_cell": {"a": 7.52, "b": 11.45, "gamma": 103.2}}}, "ground_state": {"method": "r²SCAN+rVV10", "program": "dft", "energy_above_hull_meV_per_atom": 63, "magnetic_order": "none"}, "notes_on_the_results": {"notes": ["More than 3.5 Å below the face, neighbouring atoms move 0.7 Å against each other as the slab relaxes, so it may no longer be a piece of this crystal. So its figures are unreliable, and none is given as a value."], "on_the_method": {"known_error": "None applies, since it gives no value."}}, "run_times": {"this_property": ["The learned potential PET-OMat, first guess at the structure, which DFT may not use (8 atoms): 12 s on 4 vCPUs (Intel Xeon).", "The learned potential PET-OMat, screening and relaxations of candidate slabs, 4 runs (at most 128 atoms): from 55 s (1 face) to 3.2 min (13 faces) on 16 vCPUs (AMD EPYC), summing to 6.8 min.", "r²SCAN+rVV10 single point, 16 runs: from 21 s (16 atoms, 84 k-points) to 4.5 min (64 atoms, 40 k-points, cell with vacuum) on 16 vCPUs, summing to 27 min.", "r²SCAN+rVV10 single point, 3 runs: from 13 s (8 atoms, 128 k-points) to 94 s (24 atoms, 16 k-points, cell with vacuum) on 4 vCPUs, summing to 2.2 min.", "r²SCAN+rVV10 relaxation in a fixed cell, 5 runs (6 k-points, cell with vacuum): from 71 s (48 atoms, 7 steps) to 3.6 min (64 atoms, 12 steps) on 16 vCPUs (AMD EPYC), summing to 10 min.", "r²SCAN+rVV10 single point with band energies, 2 runs (64 atoms, 12 k-points, bands at 17 k-points, cell with vacuum): 3.1 to 3.3 min each on 16 vCPUs (AMD EPYC).", "r²SCAN+rVV10 single point with band energies, 2 runs (8 atoms, bands at 1 k-point): 15 s (75 k-points) and 16 s (80 k-points) on 4 vCPUs (AMD EPYC).", "r²SCAN+rVV10 relaxation in a fixed cell (24 atoms, 9 k-points, cell with vacuum, 6 steps): 2.6 min on 4 vCPUs (Intel Xeon 6975P-C).", "HSE06 single point with band energies (8 atoms, 75 k-points, bands at 3 k-points): 26 s on 16 vCPUs (AMD EPYC).", "HSE06 single point (8 atoms, 75 k-points): 58 s on 16 vCPUs (AMD EPYC).", "Together these used 14 vCPU-hours.", "These runs were for 5 cuts of its faces together."]}}